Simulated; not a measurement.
{"formula": "YCo2In", "space_group": "Pmma", "property": "barrier to an atom's migration", "of": {"atom": "Co", "mechanism": "vacancy", "path": "the easiest"}, "method": {"name": "r²SCAN in a supercell, on paths from nudged elastic bands in the learned potential PET-OMat", "program": "The DFT code, with UPET 0.3.1 and ASE 3.30 for the paths", "known_error": "For vacancies in eight pure metals in our tests, plain r²SCAN missed measured barriers by 0.12 eV on average."}, "notes": ["The barrier is the least energy, above the lowest form of one isolated vacancy, at which the hops that were found join into an endless path. The energy to make the vacancy, its binding to other defects, and zero-point motion are left out.", "The supercell has 64 atoms and repeats every 9.4 Å, with the crystal's lattice held. The vacancy is neutral, since the crystal is a metal.", "The potential's own figures and the size corrections come from structures that the learned potential PET-OMat relaxed and DFT didn't. The potential was trained on PBE.", "Only hops between Co's own sites were tried, though in an alloy a path through another element's may be lower.", "Each energy has its own size correction, for the strain between the defect and its periodic copies, which the potential finds in a cell of 256 atoms.", "For such a defect a potential can be much farther from DFT than for a simple ion in a salt. PET-OMat takes no spins as input, and learned mostly from parallel ones.", "An element's sites are numbered in the order in which the structure lists them.", "The search follows a limited number of forms and hops, and can miss a lower path.", "Fixed settings of the search for hops, unless a run says otherwise: BFGS relaxes the defect's forms to 0.015 eV/Å or for 150 steps, whichever comes first. Each hop is first relaxed halfway along, in up to 5 of the roomiest ways past the atoms in between. Only hops that may bear on a barrier, and a few more, get a band, by one of those ways. Another way gets one only if its middle lies below that band's top, so a lower way can be missed. A band starts with 5 to 9 images between its ends, and has springs of 1 eV/Å² and the improved tangent. FIRE moves it to 0.3 eV/Å or for 25 steps, and then, with its top image climbing and looser limits for the others, to 0.04 eV/Å or for 80 steps. A band that passes a resting place is split there. A top image that hasn't settled is then moved on its own, by BFGS. A hop is given up if its ends relax to other places, if over 0.12 eV/Å is left on its top image, or if an atom jumps over 2.2 Å between images. In a larger cell BFGS relaxes each form and saddle to 0.01 eV/Å or for 110 steps, with a saddle kept from moving along its unstable mode, or along its band if none is found. It counts as lost there if its fastest atom's distance to one of its 4 nearest neighbours changes by over 0.3 Å. Any band still running 120 minutes into the search is stopped, and so is any relaxation at 180 minutes.", "Fixed settings of the denser bands in PET-OMat: up to 12 hops that still have no saddle, and may decide the easiest path or the barrier that was asked for, get such bands from two starts, and keep the lower. Those have 7 to 35 images between their ends, whatever number the run has set, and springs of 5 eV/Å². FIRE moves them whole for up to 250 steps, and only then do their top images climb, by BFGS. They are given up 220 minutes into the search, and in this potential the search's other two limits on time are 180 minutes longer than usual.", "Fixed settings of DFT's correction of a hop: it takes up to 10 quasi-Newton steps, which start from the potential's force constants and move no atom over 0.2 Å. They end once the next is predicted to change the energy by under 0.02 eV, or 0.06 after the last that is allowed, and that change is added. A saddle whose first forces reach 0.15 eV/Å (rms) is also tested by a step off it, if any step is left.", "The remaining notes are on the crystal's structure and ground state.", "r²SCAN puts the magnetic metals Cr, Fe and Co too low in energy beside many of their compounds, so one that has been made can seem unstable, most of all where that element is among its competing phases.", "r²SCAN can give a metal moments that are too large, or that the real one lacks, and can choose the wrong order."], "caution": "The crystal's structure or ground state is in some doubt; see the notes after the results.", "structure": {"cell": {"a": 4.982, "b": 4, "c": 7.289}, "sites": [["Y", "2e", 0.25, 0, 0.2917], ["Co", "2b", 0, 0.5, 0], ["Co", "2e", 0.25, 0, 0.9179], ["In", "2f", 0.25, 0.5, 0.6494]], "relaxed_in": "r²SCAN", "starting_structure": "a calculated one from the Materials Project"}, "values": {"barrier_eV": 1.26, "path_crosses_the_crystal": "in the ab plane", "hops_calculated_in_DFT": [{"between": "Co2 and Co1", "length_Å": 2.43, "saddle_above_the_lowest_form_eV": 1.26}], "neighbours_of_the_moving_atom": {"at_the_limiting_saddle": "2 Co at 2.30 to 2.34 Å, 2 Y at 2.65 to 2.85 Å and 1 In at 2.70 Å", "nearest_other_atom_there": "Co at 2.72 Å", "nearest_Co_there_had_they_not_moved": "2.19 to 2.27 Å", "nearest_Co_when_it_is_on_its_lattice_site": "6 at 2.43 to 2.49 Å"}, "size_correction_in_the_barrier_eV": 0.01, "by_the_learned_potential_alone": {"barrier_eV": 1.28, "energies_along_the_limiting_hop_without_size_correction_eV": [0.0, 0.19, 0.85, 1.27, 1.11, 0.85, 0.75], "limiting_hop_bows_by_Å": 0.2}}, "ground_state": {"method": "r²SCAN", "program": "dft", "energy_above_hull_meV_per_atom": 23, "magnetic_order": "antiferromagnetic", "kind_of_order_is_decided_in_this_method": false}, "notes_on_the_results": {"notes": ["As the potential relaxes it, without DFT, the vacancy is lowest at Co2. It is 0.75 eV higher at Co1.", "The supercell's net moment is 2.9 μB with the vacancy at rest, and 1.9 at the saddle, where the moving Co has 1.9. Each was started from one pattern of spins, and other states of the spins or orbitals, which weren't searched, could shift the barrier. Hops that differ only in the spins of their two sites count as one, so another of them may be lower.", "On the potential's vacancy and saddle, r²SCAN found forces of 0.10 eV/Å (rms). Relaxing them in r²SCAN moved atoms by up to 0.11 Å. That took 2 steps for the vacancy and 3 steps for the saddle.", "Of 3 candidate hops, the potential has a finished band for 2. With no correction for the cell's size, it has the limiting hop's top at 1.27 eV. The lowest hop that this calculation left to the potential is one from Co2 to Co2, of 2.76 Å in the ac plane, with its top at 1.72 eV. Those with no finished band include one from Co1 to Co1, of 2.49 Å along a, whose roughly relaxed middle lies at 1.71 eV.", "No barrier is given for all three directions, since Co's sites don't join up in all three directions by hops of up to 6.3 Å, the longest that the search follows.", "In the supercell the potential has 1.27 eV for the saddle that limits its own easiest path, and on the same structures, with no atom moved, a second potential, MACE-MPA-0, has 1.32 eV.", "The remaining notes are on the crystal's structure and ground state.", "The magnetic order is undecided, since the lowest states are too close to rank with confidence."]}, "run_times": {"this_property": ["The learned potential PET-OMat, relaxations and nudged elastic bands for a vacancy's hops, then single points of the smaller cell in MACE-MPA-0 (63 atoms, at least 2 paths, minima and saddles relaxed again with 255 atoms): 96 s on 16 vCPUs (AMD EPYC).", "The learned potential PET-OMat, finite-difference Hessian to precondition DFT's steps, 2 runs (63 atoms): 38 to 39 s each on 4 vCPUs (AMD EPYC).", "r²SCAN single point, 7 runs (63 atoms, 48 k-points, spin-polarised): 2.7 to 8.3 min each on 16 vCPUs (AMD EPYC), summing to 35 min.", "Together these used 9.9 vCPU-hours."]}}